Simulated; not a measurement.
{"formula": "Tl9InTe6", "space_group": "I4/m", "property": "orbital make-up of the electronic states", "method": {"name": "r²SCAN+rVV10, with Löwdin's projections of the states", "program": "our DFT code", "known_error": "In our tests on 61 crystals, our DFT code and VASP agreed within 0.05 eV on a centre and 1 point on a share nine times in ten, but another choice of orbitals often changes a share by 10 to 60% of itself, and typically moves a centre by 0.1 eV, or by 0.3 for an early metal's d and 0.7 for a metal's p."}, "notes": ["Our DFT code projects the states on free atoms' orbitals, made orthogonal by Löwdin's method, and our own script averages over energy, so counts and shares are approximate.", "A shell's centre is the mean energy of the middle 80% of its filled states, over all its element's atoms, and its marks are the means around their 10% and 90% points. Its count includes its share of the bonds, so a formally empty shell has one too.", "Energies are from the Fermi level, and states are counted down to −17 eV. A shell may have gaps between its marks, so its centre is a mean and needn't be a level. Weight in a distant band can pull a mark far out, and the centre too.", "Densities of states are of both spins, and are converged to about 5%, except beside narrow peaks and in dips. Those at the Fermi level are averaged over about 0.1 eV, so beside a steep edge they take in its tail.", "The rest of the states lies in shells that aren't named, such as most elements' outer s, or in no orbital, as between the atoms.", "These states are calculated without spin–orbit coupling, which would split In 5p, Te 5p and Tl 6p."], "caution": "The crystal's structure or ground state is in some doubt; see the notes after the results.", "values": {"filled_shells": {"Tl 6s": {"electrons_per_atom": 1.8, "centre_eV": -5.27, "lower_mark_eV": -7.3, "upper_mark_eV": -1.4}, "Tl 6p": {"electrons_per_atom": 1.2, "centre_eV": null, "lower_mark_eV": null, "upper_mark_eV": -1.2}, "In 5s": {"electrons_per_atom": 1.2, "centre_eV": -5.45, "lower_mark_eV": -9.4, "upper_mark_eV": -3.2}, "In 5p": {"electrons_per_atom": 1.6, "centre_eV": null, "lower_mark_eV": null, "upper_mark_eV": -1.7}, "Te 5s": {"electrons_per_atom": 1.7, "centre_eV": -10.77, "lower_mark_eV": -12.0, "upper_mark_eV": -7.3}, "Te 5p": {"electrons_per_atom": 4.3, "centre_eV": -2.12, "lower_mark_eV": -5.5, "upper_mark_eV": -0.8}}, "states_at_the_fermi_level_per_eV_per_atom": 0.016, "mean_states_per_eV_per_atom_in_ranges_from_the_fermi_level": {"−1.5 to 0 eV": 0.57, "−0.3 to 0 eV": 0.046, "0 to 0.3 eV": 0.069, "0 to 1.5 eV": 0.2}, "shares_at_the_fermi_level_percent": {"Te 5p": 36, "Tl 6p": 27, "In 5s": 20, "Tl 6s": 12, "Te 5s": 3, "In 5p": 1, "the rest": 2}, "states_at_the_fermi_level_per_eV_per_atom_of_its_element": {"Tl 6s": 0.003, "Tl 6p": 0.008, "In 5s": 0.052, "In 5p": 0.002, "Te 5s": 0.001, "Te 5p": 0.015}}, "structure": {"cell": {"a": 8.898, "c": 12.81}, "sites": [["Tl", "2a", 0, 0, 0], ["Tl", "16i", 0.145, 0.3517, 0.16], ["In", "2b", 0, 0, 0.5], ["Te", "4e", 0, 0, 0.2682], ["Te", "8h", 0.1751, 0.6483, 0]], "relaxed_in": "r²SCAN+rVV10", "starting_structure": "a calculated one from the Alexandria database"}, "ground_state": {"method": "r²SCAN+rVV10", "program": "our DFT code", "energy_above_hull_meV_per_atom": 6, "magnetic_order": "none"}, "notes_on_the_results": {"notes": ["Part of Tl 6p lies far down, among the s bands, which pull its lower mark down to −11.1 eV, and can pull its centre too, which comes out at −4.19 eV, so neither is given as a value.", "Part of In 5p lies far down, among the s bands, which pull its lower mark down to −11.2 eV, and can pull its centre too, which comes out at −4.85 eV, so neither is given as a value.", "Within 1.5 eV of the Fermi level the density of states, per eV and atom and averaged over about 0.1 eV, is highest (1.00) at −1.40 eV. Within 1.5 eV of the Fermi level it is lowest (0.015) at −0.05 eV.", "The remaining notes are on the crystal's structure and ground state.", "The ground state's bands, in r²SCAN+rVV10, touch or overlap only slightly, and that functional can close a real gap."]}, "run_times": {"this_property": ["Our DFT code, r²SCAN+rVV10 single point with density of states (16 atoms, 5×5×5 k-mesh, 10×10×10 k-mesh for the density of states): 2.4 min on 16 vCPUs (Intel Xeon)."]}}